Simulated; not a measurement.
{"formula": "Mn2VBr6", "space_group": "C2/m", "property": "relaxed structure and formation energy", "method": {"name": "r²SCAN+U+rVV10 (U = 1.7 eV on Mn and 1 eV on V)", "program": "dft", "known_error": "On oxides and halides with a U in our tests, it missed measured formation enthalpies by 0.03 eV per atom and volumes by 2% on average. Its competing phases and elements may have used any of our builds. Put on one zero, their energies agreed within 0.13 meV per atom in nine of ten, but about one magnetic run in fifty ended in another state."}, "notes": ["A learned potential took the relaxation's first steps, and DFT finished it. No distortion of lower symmetry was looked for, except any that an order of spins or orbitals brings, so the crystal may be unstable against one.", "The hull is built from a list of measured and predicted phases of these elements, in the same method. Most of those were relaxed by a learned potential and then loosely by DFT, which in a few left the potential's cell as it was.", "The energies of the metals with a U, and of O₂, F₂ and Cl₂, each have a shift that is fitted to measured formation enthalpies.", "A label such as Br1 counts that element's sites, in the structure's order.", "The formation energy is relative to Mn's fitted energy, V's fitted energy and solid Br₂.", "Our list of phases has no other structure of this formula, so none was compared.", "Its gap is called direct or indirect in the zone of the magnetic cell, which is twice as large as the crystal's primitive cell and folds its bands.", "In our tests on five chlorides and bromides, the gap in r²SCAN with a U was up to 1.5 eV too narrow.", "r²SCAN+U+rVV10 can choose the wrong magnetic order, or give one to a crystal that really has none."], "values": {"formation_energy_eV_per_atom": -1.243, "energy_above_hull_meV_per_atom": 0, "band_gap_eV": 2.84, "gap_is_direct": true, "least_direct_gap_eV": 2.84, "density_g_per_cm3": 4.46, "volume_Å3_per_atom": 26.5, "magnetic_order": "antiferromagnetic", "kind_of_order_is_decided_in_this_method": true, "net_moment_μB_per_formula_unit": 0.0, "dimensions_of_bonding": 2, "is_polar": false, "nearest_neighbours_Å": {"V–Br": 2.65, "Mn–Br": 2.69}, "neighbours": {"Mn": "6 Br (5 at 2.69 and 1 at 2.70 Å) [MnBr₆ octahedron]", "V": "6 Br (2 at 2.65 and 4 at 2.66 Å) [VBr₆ octahedron]", "Br1": "1 V at 2.65 Å and 2 Mn at 2.69 Å", "Br2": "3 Mn (2 at 2.69 and 1 at 2.70 Å)", "Br3": "2 V at 2.66 Å and 1 Mn at 2.69 Å"}, "shortest_distances_of_other_pairs_Å": {"Mn–V": 3.81, "Mn–Mn": 3.84, "V–V": 3.84}, "lowest_mixture_of_other_formulas": [{"formula": "MnBr2", "space_group": "P-3m1", "share_of_atoms": 0.667, "formation_energy_eV_per_atom": -1.259, "structure_is_from": "the Materials Project"}, {"formula": "VBr2", "space_group": "P-3m1", "share_of_atoms": 0.333, "formation_energy_eV_per_atom": -1.209, "structure_is_from": "the Materials Project"}], "energy_above_that_mixture_meV_per_atom": 0}, "structure": {"cell": {"a": 16.67, "b": 3.842, "c": 7.657, "beta": 103.36}, "sites": [["Mn", "4i", 0.3343, 0, 0.6692], ["V", "2a", 0, 0, 0], ["Br", "4i", 0.1635, 0, 0.0841], ["Br", "4i", 0.1677, 0, 0.5782], ["Br", "4i", 0.4998, 0, 0.7603]], "relaxed_in": "r²SCAN+U+rVV10 (U = 1.7 eV on Mn and 1 eV on V)", "before_relaxation": {"source": "a calculated one from the Alexandria database", "space_group": "C2/m", "cell": {"a": 17.625, "b": 3.868, "c": 8.186, "beta": 107.61}, "sites": [["Mn", "4i", 0.3332, 0, 0.6674], ["V", "2a", 0, 0, 0], ["Br", "4i", 0.1577, 0, 0.0974], ["Br", "4i", 0.1725, 0, 0.5672], ["Br", "4i", 0.4941, 0, 0.7748]]}}, "notes_on_the_results": {"notes": ["Through its 6 Br, Mn shares edges with 4 Mn and 2 V. Through its 6 Br, V shares edges with 4 Mn and 2 V.", "The strongest bonds, judged by their lengths, form layers, and the shortest contact between those is Br–Br at 3.89 Å.", "In rougher runs, whose k-points may differ, another magnetic order lies only 1.9 meV per Mn or V atom above the one that is given, and has a gap in r²SCAN+U+rVV10 that is about 0.4 eV wider.", "Occupations of the d shells' natural orbitals, out of 1 for each spin, with U = 1.7 eV on Mn and 1 eV on V: Mn, majority 1.00 × 5 and minority 0.10 × 2, 0.02 × 3; V, majority 0.99 × 3, 0.18, 0.17 and minority 0.13 × 2, 0.03 × 3."]}, "run_times": {"relaxation_and_ground_state": ["The learned potential PET-OMat, first guess at the structure, which DFT may not use (9 atoms): 9 s on 4 vCPUs (AMD EPYC).", "r²SCAN+U+rVV10 single point, 13 runs (spin-polarised): from 9 s (9 atoms, 24 k-points, light settings) to 23 s (9 atoms, 36 k-points) on 4 vCPUs (Intel Xeon), summing to 3.6 min.", "r²SCAN+U+rVV10 single point, 11 runs (spin-polarised, light settings): from 4 s to 15 s (both of those: 18 atoms, 18 k-points) on 16 vCPUs, summing to 82 s.", "r²SCAN+U+rVV10 relaxation, 5 runs (spin-polarised): from 5 s (9 atoms, 36 k-points, 2 steps) to 33 s (9 atoms, 36 k-points, 7 steps) on 16 vCPUs, summing to 1.8 min.", "r²SCAN+U+rVV10 single point with band energies, 2 runs (18 atoms, 80 k-points, spin-polarised): 27 s (bands at 21 k-points) and 44 s (bands at 74 k-points) on 16 vCPUs (Intel Xeon).", "Together these used 84 vCPU-minutes."]}}